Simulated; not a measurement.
{"formula": "Y8GeSi3Se4", "space_group": "R-3m", "property": "relaxed structure and formation energy", "method": {"name": "r²SCAN", "program": "dft", "known_error": "On compounds other than oxides and halides in our tests, it missed measured formation enthalpies by 0.06 eV per atom and volumes by 1.6% on average. Its competing phases and elements may have used any of our builds. Put on one zero, their energies agreed within 0.13 meV per atom in nine of ten, but about one magnetic run in fifty ended in another state."}, "notes": ["A learned potential took the relaxation's first steps, and DFT finished it. No distortion of lower symmetry was looked for, except any that an order of spins or orbitals brings, so the crystal may be unstable against one.", "The hull is built from a list of measured and predicted phases of these elements, in the same method. Most of those were relaxed by a learned potential and then loosely by DFT, which in a few left the potential's cell as it was.", "In our tests the cohesive energies of 22 transition metals missed by 0.4 eV per atom on average, and a compound carries its elements' errors in proportion.", "The states at the Fermi level are averaged over about 0.1 eV.", "A label such as Y1 counts that element's sites, in the structure's order.", "Our list of phases has no other structure of this formula, so none was compared."], "structure": {"cell": {"a": 8.237, "c": 20.402}, "sites": [["Y", "6c", 0, 0, 0.2551], ["Y", "18h", 0.1664, 0.8336, 0.5884], ["Ge", "3a", 0, 0, 0], ["Si", "9e", 0.5, 0, 0], ["Se", "3b", 0, 0, 0.5], ["Se", "9d", 0.5, 0, 0.5]], "relaxed_in": "r²SCAN", "before_relaxation": {"source": "a calculated one from the Alexandria database", "space_group": "R-3m", "cell": {"a": 8.233, "c": 20.427}, "sites": [["Y", "6c", 0, 0, 0.2549], ["Y", "18h", 0.166, 0.834, 0.588], ["Ge", "3a", 0, 0, 0], ["Si", "9e", 0.5, 0, 0], ["Se", "3b", 0, 0, 0.5], ["Se", "9d", 0.5, 0, 0.5]]}}, "values": {"formation_energy_eV_per_atom": -1.541, "energy_above_hull_meV_per_atom": 25, "cohesive_energy_eV_per_atom": 5.35, "band_gap_eV": 0.0, "states_at_fermi_level_per_eV_per_atom": 0.14, "unenhanced_sommerfeld_coefficient_mJ_per_K2_per_mol_of_atoms": 0.33, "density_g_per_cm3": 4.92, "volume_Å3_per_atom": 24.98, "magnetic_order": "none", "dimensions_of_bonding": 3, "is_polar": false, "nearest_neighbours_Å": {"Y–Si": 2.86, "Y–Ge": 2.87, "Y–Se": 2.98}, "neighbours": {"Y1": "3 Si at 2.86 Å and 3 Se at 2.98 Å", "Y2": "2 Si at 2.86 Å, 1 Ge at 2.87 Å and 3 Se (1 at 2.98 and 2 at 2.99 Å)", "Ge": "6 Y at 2.87 Å [octahedron]", "Si": "6 Y at 2.86 Å [octahedron]", "Se1": "6 Y at 2.98 Å [SeY₆ octahedron]", "Se2": "6 Y (2 at 2.98 and 4 at 2.99 Å) [SeY₆ octahedron]"}, "shortest_distances_of_other_pairs_Å": {"Y–Y": 3.98}, "lowest_mixture_of_other_formulas": [{"formula": "Y3SiSe2", "space_group": "Immm", "share_of_atoms": 0.562, "formation_energy_eV_per_atom": -1.754, "structure_is_by_analogy": true}, {"formula": "Y2GeSe", "space_group": "I4_1/amd", "share_of_atoms": 0.25, "formation_energy_eV_per_atom": -1.643, "structure_is_by_analogy": true}, {"formula": "YSi", "space_group": "Cmcm", "share_of_atoms": 0.188, "formation_energy_eV_per_atom": -0.9, "structure_is_from": "the Materials Project"}], "energy_above_that_mixture_meV_per_atom": 25}, "notes_on_the_results": {"notes": ["Through its 3 Se, each Y shares edges with 3 Y, and corners with 9 Y (Y–Se–Y 87 to 180°). That count leaves out Ge and Si.", "The formation energy is relative to hcp Y (ferromagnetic in r²SCAN, unlike the real metal; the moments lower that metal by about 40 meV per Y atom), diamond Ge, diamond Si and trigonal Se.", "No lower state came from starting with parallel spins.", "It has no gap, as the valence and conduction bands overlap, by at least 0.38 eV."]}, "run_times": {"relaxation_and_ground_state": ["The learned potential PET-MAD, first guess at the structure, which DFT may not use (16 atoms): 12 s on 4 vCPUs (AMD EPYC).", "r²SCAN single point, 2 runs (16 atoms): 14 s (108 k-points, light settings) and 22 s (3×3×3 k-mesh, spin-polarised) on 4 vCPUs (AMD EPYC).", "r²SCAN single point, 3 runs (16 atoms): from 9 s (108 k-points, spin-polarised, light settings) to 22 s (8×8×8 k-mesh) on 16 vCPUs (AMD EPYC), summing to 41 s.", "r²SCAN relaxation (16 atoms, 100 k-points, 5 steps): 12 s on 16 vCPUs (AMD EPYC).", "r²SCAN single point with band energies, 4 runs (16 atoms, 5×5×5 k-mesh): from 12 s (bands at 44 k-points) to 21 s (bands at 211 k-points) on 16 vCPUs (AMD EPYC), summing to 60 s.", "Together these used 33 vCPU-minutes."]}}